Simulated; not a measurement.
{"formula": "Na2MnP5O15", "space_group": "P2_1/m", "property": "electronic permittivity and Born charges", "method": {"name": "HSE06 perturbation theory, with the ions held, on the structure from r²SCAN+U (U = 1.7 eV on Mn), in its magnetic order", "program": "dft", "known_error": "In our tests of HSE06 on 15 magnetic insulators, beside four in which it gave no value or didn't finish, the electronic permittivity was typically 6% from the measured one, and no crystal's mean error was much over 10%, except in two compounds of Eu, whose values were 20 and 51% too high."}, "notes": ["The indices and the reflectance, at normal incidence, hold well below the gap and above the vibrations, and the polarisability is by Clausius and Mossotti's relation. A single permittivity is a mean over directions, and the single index and the reflectance follow from the mean electronic permittivity. The principal indices are listed lowest first, and the birefringence is their spread.", "Tensors have x along a and y in the plane of a and b, and a Born tensor is that of the atom at its site's listed position, with a row for each direction of the field. An element's sites are numbered in the structure's order.", "The structure's stability wasn't tested in HSE06.", "The remaining notes are on the crystal's structure and ground state.", "In our tests on oxides, the gap in r²SCAN with a U missed measured ones by 0.5 eV on average, and was about as often too wide as too narrow.", "r²SCAN+U can choose the wrong magnetic order, or give one to a crystal that really has none."], "structure": {"cell": {"a": 5.205, "b": 13.519, "c": 8.769, "beta": 103.49}, "sites": [["Na", "4f", 0.4241, 0.1097, 0.3713], ["Mn", "2a", 0, 0, 0], ["P", "2e", 0.9553, 0.25, 0.4937], ["P", "4f", 0.1504, 0.0777, 0.6895], ["P", "4f", 0.4809, 0.6401, 0.0129], ["O", "2e", 0.215, 0.25, 0.4523], ["O", "2e", 0.4925, 0.25, 0.0418], ["O", "2e", 0.7039, 0.25, 0.3737], ["O", "4f", 0.0101, 0.0112, 0.7832], ["O", "4f", 0.0604, 0.6582, 0.388], ["O", "4f", 0.1936, 0.6225, 0.0087], ["O", "4f", 0.2843, 0.0296, 0.5787], ["O", "4f", 0.3604, 0.1442, 0.8103], ["O", "4f", 0.3844, 0.0762, 0.0834]], "relaxed_in": "r²SCAN+U (U = 1.7 eV on Mn)", "starting_structure": "a measured one from the Crystallography Open Database"}, "values": {"electronic_permittivity": 2.47, "refractive_index": 1.57, "principal_refractive_indices": [1.553, 1.574, 1.585], "birefringence": 0.032, "reflectance_below_the_gap": 0.049, "electronic_polarisability_Å3_per_formula_unit": 23.5, "electronic_permittivity_tensor": [[2.46, 0, -0.05], [0, 2.48, 0], [-0.05, 0, 2.46]], "born_charges_e": [{"site": "Na", "mean": 1.18, "tensor": [[1.2, 0.01, -0.08], [-0.01, 1.11, 0.05], [-0.08, 0.22, 1.22]]}, {"site": "Mn", "mean": 3.33, "tensor": [[3.86, -0.66, -0.53], [-0.08, 2.99, -0.57], [-0.42, -0.4, 3.15]]}, {"site": "P1", "mean": 3.35, "tensor": [[2.79, 0, 0.45], [0, 3.81, 0], [0.07, 0, 3.44]]}, {"site": "P2", "mean": 3.65, "tensor": [[3.2, 0.59, -0.01], [-0.21, 3.61, -0.35], [-0.01, -0.41, 4.13]]}, {"site": "P3", "mean": 3.84, "tensor": [[4.01, -0.32, 0.38], [0.77, 4.4, -0.29], [0.26, 0.14, 3.11]]}, {"site": "O1", "mean": -1.32, "tensor": [[-1.59, 0, 0.13], [0, -1.21, 0], [0.29, 0, -1.14]]}, {"site": "O2", "mean": -1.95, "tensor": [[-1.02, 0, -0.05], [0, -3.91, 0], [-0.02, 0, -0.92]]}, {"site": "O3", "mean": -1.37, "tensor": [[-1.44, 0, -0.41], [0, -1.16, 0], [-0.53, 0, -1.5]]}, {"site": "O4", "mean": -1.69, "tensor": [[-1.49, -0.56, 0.8], [-0.51, -1.26, 0.64], [0.77, 0.63, -2.31]]}, {"site": "O5", "mean": -1.7, "tensor": [[-1.07, -0.21, -0.17], [-0.36, -2.35, -1.1], [-0.26, -1.03, -1.68]]}, {"site": "O6", "mean": -1.68, "tensor": [[-2.59, -0.72, -0.05], [-1.11, -1.71, -0.07], [-0.18, -0.1, -0.75]]}, {"site": "O7", "mean": -1.39, "tensor": [[-1.29, 0.1, 0.26], [0.27, -1.27, -0.19], [0.38, -0.23, -1.61]]}, {"site": "O8", "mean": -1.69, "tensor": [[-1.41, -0.46, -1.02], [-0.23, -1.23, -0.39], [-0.76, -0.38, -2.42]]}, {"site": "O9", "mean": -1.54, "tensor": [[-1.87, -0.58, 0.1], [-0.45, -1.54, 0.18], [0.17, 0.18, -1.2]]}]}, "ground_state": {"method": "r²SCAN+U", "program": "dft", "energy_above_hull_meV_per_atom": 0, "magnetic_order": "antiferromagnetic"}, "run_times": {"this_property": ["HSE06 single point (92 atoms, 4 k-points, spin-polarised): 2.2 h on 16 vCPUs (Intel Xeon).", "HSE06 DFPT permittivity and Born charges with their ground state (92 atoms, 4 k-points, further k-points of its own for the field's response, spin-polarised): 39 min on 32 vCPUs (Intel Xeon).", "Together these used 56 vCPU-hours."]}}